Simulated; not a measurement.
{"formula": "BiTa7O19", "space_group": "P-6c2", "property": "lattice thermal conductivity", "of": {"temperature_K": 600}, "method": {"name": "the phonons' Boltzmann equation with three-phonon, four-phonon and isotope scattering, and wave-like tunnelling between branches, on forces from r²SCAN", "program": "The DFT code, phono3py 4.13 and FourPhonon 1.3, with our own scripts for the force constants", "known_error": "In our tests near 300 K, some in PBEsol, crystals that were too anharmonic for this method or had imaginary modes came out at 0.3 to 4 times the measured value."}, "notes": ["Wavevectors q are in the reciprocal axes of the conventional cell.", "The vibrations are calculated without spin–orbit coupling, which can shift them with such heavy atoms.", "The remaining notes are on the crystal's structure and ground state.", "With spin–orbit coupling a gap in r²SCAN is usually too narrow, so it needn't be nearer the real one than the gap without."], "caution": "Some of these results are doubtful; see the notes after them.", "structure": {"cell": {"a": 6.226, "c": 20.055}, "sites": [["Bi", "2a", 0, 0, 0], ["Ta", "2c", "1/3", "2/3", 0], ["Ta", "12l", 0.0266, 0.3341, 0.1564], ["O", "4g", 0, 0, 0.134], ["O", "4h", "1/3", "2/3", 0.1669], ["O", "6k", 0.0437, 0.2922, 0.25], ["O", "12l", 0.0991, 0.3832, 0.0571], ["O", "12l", 0.4209, 0.0875, 0.6537]], "relaxed_in": "r²SCAN", "starting_structure": "a measured one from the Crystallography Open Database"}, "values": {"conductivity_W_per_m_K": null}, "ground_state": {"method": "r²SCAN", "program": "dft", "energy_above_hull_meV_per_atom": 0, "magnetic_order": "none"}, "notes_on_the_results": {"notes": ["The conductivity isn't settled, since at 600 K the calculated widths of its phonons are on average 15.0% of their frequencies, counting none as over 100%, and we trust this perturbation theory only up to 8%. Without four-phonon scattering, whose calculated rates are unsure once they are so high, the mean width would be 8.6%. The fitted force constants give no imaginary phonon.", "The solution itself came to 1.44 W/(m K), as a mean over directions. That and the figures below may be far off, and count as no values. In our tests, crystals that were too anharmonic mostly came out at 0.4 to 0.9 times their measured conductivities, but CuI at 4 times. The force constants were fitted to the forces in 26 randomly displaced supercells, with Born charges found by perturbation theory with r²SCAN.", "By direction, the solution came to 1.28 W/(m K) in the plane of a and b, and 1.77 along c.", "The heat capacity is 3.05 MJ/(m³ K). In displacements as large as classical thermal motion's, the cubic forces are 17% of the harmonic ones. The strongest bonds set that figure, which says little of a loosely held atom. Over all the modes, most of which carry little heat, the phonons' widths are on average 15.0% of their frequencies, and would be 8.6% without four-phonon scattering. Four-phonon collisions make 29% of the scattering of those that carry the heat.", "Half of the heat is carried by phonons below 75 cm⁻¹, and nine tenths below 453, in a spectrum that reaches 989. Half is carried by free paths of over 1.1 nm, in modes that hold 1.3% of the heat capacity. Half is carried by phonons that are faster than 2.4 km/s, and half by those that live longer than 0.45 ps. These medians follow whichever modes still carry the heat, so more scattering can raise them.", "By frequency, in steps of 100 cm⁻¹ from zero, the shares of the heat are 59, 21, 5, 3, 3, 4 and 1%, with 4% above 700. By branch, counted from the lowest at each wavevector, the first 6 carry 14, 12, 4, 3, 7 and 0%, and the other 156 together 60%.", "These are the 8 modes with the largest shares of the heat on this mesh of 75 wavevectors, each with its number of equivalent wavevectors, its frequency, speed and lifetime, and their joint share: branch 2 at q = (0, 0, 1/3), ×2, 16 cm⁻¹, 2.8 km/s, 32 ps, 9.2%; branch 1 at q = (0, 0, 1/3), ×2, 16 cm⁻¹, 2.8 km/s, 32 ps, 9.2%; branch 5 at q = (0, 0, 1/3), ×2, 36 cm⁻¹, 5.9 km/s, 4.9 ps, 6.3%; branch 11 at q = (1/5, 0, 1/3), ×12, 69 cm⁻¹, 2.8 km/s, 0.88 ps, 3.6%; branch 1 at q = (1/5, 0, 1/3), ×12, 33 cm⁻¹, 2.8 km/s, 0.76 ps, 3.0%; branch 2 at q = (1/5, 0, 0), ×6, 32 cm⁻¹, 1.8 km/s, 2.6 ps, 2.5%; branch 3 at q = (0, 0, 1/3), ×2, 31 cm⁻¹, 2.4 km/s, 8.0 ps, 2.3%; branch 4 at q = (0, 0, 1/3), ×2, 31 cm⁻¹, 2.4 km/s, 8.0 ps, 2.3%. The modes nearest Γ also stand for the longer waves that the mesh misses, so their shares, and those of the lowest frequencies, depend on the mesh. The four-phonon rates are sampled at random, so the lifetime and share of a mode that is scattered mostly that way can be far off.", "It would be 16% higher without four-phonon scattering, the same with one isotope of each element, and the same by relaxation times, which treat every collision as resisting the flow. Tunnelling between modes gives 75% of it, or 1.1 W/(m K), which is left out of the shares of the heat above. Tunnelling isn't calculated again for any figure in grains, with one isotope or without four-phonon scattering. In grains of 100 nm, whose walls scatter every phonon, it is 1.41 W/(m K), or 98% as much.", "At 600 K its phonons are strongly damped. Heat then also shifts their frequencies, which is left out, and can change the value by a third or more.", "A separate calculation of its harmonic spectrum, by frozen waves, found no imaginary mode at its own wavevectors.", "The remaining notes are on the crystal's structure and ground state.", "The ground state's band edges weren't searched for again with spin–orbit coupling, so its gap with that may be too wide.", "Without spin–orbit coupling, a wide gap in r²SCAN of an oxide of Bi is typically within about 10% of the measured edge of absorption."]}, "run_times": {"this_property": ["Drawing of randomly displaced supercells: 4 s on 4 vCPUs (AMD EPYC).", "r²SCAN single point, 30 runs: from 27 s (216 atoms, 2 k-points) to 2.3 min (270 atoms, 3 k-points) on 16 vCPUs, summing to 27 min.", "r²SCAN DFPT permittivity and Born charges with their ground state (54 atoms, 32 k-points, 32-point k-mesh for the density and further k-points of its own for the field's response): 81 s on 16 vCPUs (AMD EPYC).", "phono3py and FourPhonon, phonon Boltzmann transport with three-phonon scattering and randomly sampled four-phonon processes, after a fit of force constants to given forces (54 atoms, 75 three-phonon q-points): 9.4 min on 16 vCPUs (Intel Xeon).", "Together these used 10 vCPU-hours."]}}